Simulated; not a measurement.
{"formula": "Au2InAl2", "space_group": "P6_3/mmc", "property": "plasma frequency and Fermi velocity", "method": {"name": "r²SCAN", "program": "The DFT code and BoltzTraP2 26.3.1", "known_error": "In our tests on 28 metals, its plasma frequencies missed the measured ones by 13% in the median and were mostly too high, most of all in the magnets Fe and FeSn, at 1.7 and 2.6 times the measured."}, "notes": ["BoltzTraP2 interpolated the bands from 576 irreducible k-points. The sums over the Fermi surface are at 300 K, without spin–orbit coupling. The plasma frequency is Drude's, unscreened. All electrons are taken to have one mean free path λ, which isn't calculated. Correlations that make electrons heavier are left out."], "values": {"plasma_frequency_eV": 6.44, "rms_fermi_velocity_1e5_m_per_s": 9.11, "resistivity_times_mean_free_path_1e-16_ohm_m2": 11.7, "lowest_plasma_frequency_eV": 5.5, "highest_plasma_frequency_eV": 6.86, "resistivity_times_mean_free_path_along_best_axis_1e-16_ohm_m2": 10.7, "resistivity_times_mean_free_path_along_worst_axis_1e-16_ohm_m2": 14.3}, "structure": {"cell": {"a": 4.22, "c": 12.809}, "sites": [["Au", "4f", "1/3", "2/3", 0.134], ["In", "2b", 0, 0, 0.25], ["Al", "4f", "1/3", "2/3", 0.5655]], "relaxed_in": "r²SCAN", "starting_structure": "a calculated one, made by putting other elements into a structure from the Materials Project or the Crystallography Open Database and relaxing it with the learned potential PET-OMat"}, "ground_state": {"method": "r²SCAN", "program": "dft", "energy_above_hull_meV_per_atom": 15, "magnetic_order": "none"}, "notes_on_the_results": {"notes": ["The plasma frequency is 6.86 eV in the ab plane and 5.50 along c, with a root mean square of 6.44. On their own k-mesh, these sums have 0.38 states per eV and atom at the Fermi level.", "The resistivity times λ is 10.7 × 10⁻¹⁶ Ω m² in the ab plane and 14.3 along c, with a harmonic mean of 11.7."]}, "run_times": {"this_property": ["r²SCAN single point with band energies, 2 runs (10 atoms, 300 k-points): 17 s (bands at 90 k-points) and 18 s (bands at 48 k-points) on 4 vCPUs (AMD EPYC).", "r²SCAN single point with band energies, 5 runs (10 atoms, 300 k-points): from 10 s (bands at 260 k-points) to 13 s (bands at 320 k-points) on 16 vCPUs (AMD EPYC), summing to 58 s.", "BoltzTraP2, band interpolation and Boltzmann transport, 4 runs (10 atoms, 8 bands): from 17 s (260 irreducible k-points) to 21 s (576 irreducible k-points) on 4 vCPUs (AMD EPYC), summing to 76 s.", "Together these used 23 vCPU-minutes."]}}